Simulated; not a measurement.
{"formula": "CsRbCO3", "space_group": "C2/c", "property": "band gap under pressure", "method": {"name": "r²SCAN, from cells of slightly less and more volume with the shape and atoms relaxed, at 0 K", "program": "dft", "known_error": "In our tests of r²SCAN on nine mostly stiff crystals without moments, the gap's dE/d ln V was on average 1.0 eV from the measured one and its dE/dP 7 meV per GPa, though a soft crystal's error per GPa can be many times that."}, "notes": ["The remaining notes are on the crystal's structure and ground state.", "The gap in r²SCAN is typically 20 to 30% too narrow, by our tests."], "caution": "Some of these results are doubtful; see the notes after them.", "structure": {"cell": {"a": 6.158, "b": 10.698, "c": 6.961, "beta": 94.65}, "sites": [["Cs", "4e", 0, 0.332, 0.25], ["Rb", "4a", 0, 0, 0], ["C", "4e", 0, 0.6655, 0.25], ["O", "4e", 0, 0.7864, 0.25], ["O", "8f", 0.176, 0.3949, 0.7196]], "relaxed_in": "r²SCAN", "starting_structure": "a calculated one, made by putting other elements into a structure from the Materials Project or the Crystallography Open Database and relaxing it with the learned potential PET-OMat"}, "values": {"gap_slope_with_pressure_meV_per_GPa": 198, "gap_slope_with_log_volume_eV": -5.72, "least_direct_gap_slope_with_log_volume_eV": -5.72, "hydrostatic_bulk_modulus_GPa": 28.9}, "ground_state": {"method": "r²SCAN", "program": "dft", "energy_above_hull_meV_per_atom": 0, "band_gap_eV": 4.41, "magnetic_order": "none"}, "notes_on_the_results": {"notes": ["With 2% less and more volume (steps of 0.02 in ln V), and the shape and atoms relaxed, the pressure changes by +0.62 and −0.54 GPa, which is a bulk modulus of 28.9 GPa. Each 1% of volume changes a by 0.19%, b by 0.19% and c by 0.58%, and the angles too.", "The r²SCAN gap changes by +115 meV when squeezed and by −114 meV when stretched, so dE/d ln V is −5.72 eV and dE/dP is 197.6 meV per GPa.", "The gap stays direct, so the least direct gap has nearly the same slope.", "Its elastic constants didn't settle whether the structure is mechanically stable, and these results are for it with its symmetry kept."]}, "run_times": {"this_property": ["r²SCAN relaxation in a fixed cell, 9 runs (12 atoms, 180 k-points): from 9 s (2 steps) to 28 s (5 steps) on 16 vCPUs (Intel Xeon), summing to 2.5 min.", "r²SCAN single point with band energies, 3 runs (12 atoms, 45 k-points): from 17 s (bands at 40 k-points) to 20 s (bands at 60 k-points) on 4 vCPUs (Intel Xeon), summing to 54 s.", "Together these used 43 vCPU-minutes."]}}